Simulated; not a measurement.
{"formula": "ZnGa2S4", "space_group": "I-4", "property": "relaxed structure and ground state", "method": {"name": "r²SCAN+D3", "program": "dft", "in_general": "The crystal is relaxed with density functional theory in a plane-wave PAW code, using r²SCAN+D3, with spin. That is r²SCAN, a meta-GGA functional, with the D3(BJ) correction for dispersion forces. DFT starts from a learned potential's guess (PET-MAD or PET-OMat) where that lies near the starting structure, and from the starting structure too where the guess goes far. A few collinear magnetic orders are tried wherever a moment survives, and the relaxation keeps the starting symmetry unless such an order lowers it. All this is at 0 K, for perfectly ordered crystals, without zero-point energy, spin–orbit coupling or a Hubbard U. D3 adds an attraction between pairs of atoms, whose strength goes by their elements and their numbers of neighbours. It is used with Becke–Johnson damping and without its three-body term. D4 has one, but its pair terms differ too, since they depend on charges and have other fitted numbers. In the binding between layers, chains or molecules, that difference outweighed the triples in about half of 38 crystals that we compared. For some elements the pairs' strength can change abruptly with the number of neighbours, which put steps of up to 75 meV per atom in the energies of their measured crystals as we scaled the cells. Such steps turned up with Cr, Mn, Fe, Co, Ni, Ge, Mo, Tc, Ru, Pd, In, Sn, W, Re, Tl and Pb, though seldom with some of them."}, "structure": {"cell": {"a": 5.275, "c": 10.331}, "sites": [["Zn", "2a", 0, 0, 0], ["Ga", "2b", 0, 0, 0.5], ["Ga", "2c", 0, 0.5, 0.25], ["S", "8g", 0.2388, 0.2528, 0.6311]], "relaxed_in": "r²SCAN+D3", "starting_structure": "a calculated one from the Materials Project", "before_relaxation": {"space_group": "I-4", "cell": {"a": 5.309, "c": 10.415}, "sites": [["Zn", "2a", 0, 0, 0], ["Ga", "2b", 0, 0, 0.5], ["Ga", "2c", 0, 0.5, 0.25], ["S", "8g", 0.2409, 0.2506, 0.6301]]}}, "values": {"volume_Å3_per_atom": 20.53, "density_g_per_cm3": 3.85, "formation_energy_eV_per_atom": -0.896, "band_gap_eV": 3.01, "least_direct_gap_eV": 3.01, "magnetic_order": "none"}, "notes_on_the_results": {"notes": ["Relaxed ZnGa₂S₄: space group I-4, 7 atoms in the primitive cell, 20.53 Å³ per atom, 3.85 g/cm³", "Neighbours: Zn has 4 S at 2.33 Å [ZnS₄ tetrahedron]. Ga1 has 4 S at 2.28 Å [GaS₄ tetrahedron]. Ga2 has 4 S at 2.28 Å [GaS₄ tetrahedron, angles 107 to 115°]. S has 2 Ga at 2.28 Å and 1 Zn at 2.33 Å. The shortest Zn–Ga distance is 3.69 Å and Ga–Ga 3.69 Å.", "Formation energy: −0.896 eV per atom, from hcp Zn (space group P6_3/mmc), α-Ga (space group Cmce) and orthorhombic S₈ (space group Fddd).", "Magnetism: no moments survive from a start with parallel spins.", "Band gap (r²SCAN+D3): 3.01 eV, direct, at Γ."]}, "run_times": {"this_calculation": ["r²SCAN+D3 single point, 2 runs (7 atoms): 5 s (75 k-points, spin-polarised) and 5 s (245 k-points) on 4 vCPUs (AMD EPYC).", "r²SCAN+D3 relaxation (7 atoms, 75 k-points, 5 steps): 5 s on 4 vCPUs (AMD EPYC).", "r²SCAN+D3 single point with band energies, 2 runs (7 atoms, 75 k-points): 5 s (bands at 28 k-points) and 10 s (bands at 80 k-points) on 4 vCPUs (AMD EPYC).", "s-dftd3, D3 dispersion energies at several volumes (7 atoms): 2 s on 4 vCPUs (AMD EPYC).", "Together these used 2.1 vCPU-minutes."]}}